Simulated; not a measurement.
{"formula": "AlSe", "space_group": "C2/m", "property": "electric field gradients and quadrupole couplings", "method": {"name": "r²SCAN+rVV10", "program": "dft", "known_error": "In our tests on 74 crystals, 83 quadrupole couplings of various elements lay typically 10% from the measured ones, and within 25% four times in five, though small ones can be far off."}, "notes": ["The gradients are for atoms at rest. Vzz is the tensor's principal value of largest size. A coupling is the size of eQVzz/h, for the isotope's tabulated quadrupole moment Q (Stone, IAEA, INDC(NDS)-0833, 2021).", "The remaining notes are on the crystal's structure and ground state.", "The gap in r²SCAN+rVV10 is typically 20 to 30% too narrow, by our tests."], "caution": "The crystal's structure or ground state is in some doubt; see the notes after the results.", "values": {"sites": {"Al": {"Vzz_1e21_V_per_m2": -3.73, "asymmetry": 0.16, "Vzz_axis": "towards a neighbouring Al", "isotope": "27Al", "quadrupole_coupling_size_MHz": 13.2, "highest_NQR_line_MHz": 3.94}, "Se": {"Vzz_1e21_V_per_m2": -4.36, "asymmetry": 0.58}}}, "structure": {"cell": {"a": 10.19, "b": 3.758, "c": 5.689, "beta": 105.99}, "sites": [["Al", "4i", 0.1154, 0, 0.4487], ["Se", "4i", 0.33, 0, 0.7854]], "relaxed_in": "r²SCAN+rVV10", "starting_structure": "a calculated one from the Alexandria database"}, "ground_state": {"method": "r²SCAN+rVV10", "program": "dft", "energy_above_hull_meV_per_atom": 71, "magnetic_order": "none"}, "notes_on_the_results": {"notes": ["By Löwdin's projections, Al's p orbital along the axis of Vzz holds 0.77 electrons, and the two across it 0.48 each on average. These counts move charge from anions to cations, so they compare only between sites with like neighbours, and to about 0.03 electron. In our tests such counts followed large changes of a gradient, but not always those of about 10%.", "The remaining notes are on the crystal's structure and ground state.", "The crystal's relaxation moved far from the starting structure.", "Another structure of this formula, one built by analogy with a form of GaSe, in space group R3m, lies 59 meV per atom below the crystal."]}, "run_times": {"this_property": ["r²SCAN+rVV10 single point with electric field gradients (4 atoms, 392 k-points): 16 s on 4 vCPUs (Intel Xeon).", "r²SCAN+rVV10 single point (4 atoms, 392 k-points): 18 s on 4 vCPUs (Intel Xeon).", "Together these used 2.3 vCPU-minutes."]}}